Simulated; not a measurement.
{"formula": "Ba6Se3SCl2", "space_group": "C2/m", "property": "plasma frequency and Fermi velocity", "method": {"name": "r²SCAN+rVV10", "program": "The DFT code and BoltzTraP2 26.3.1", "known_error": "In our tests on 28 metals, its plasma frequencies missed the measured ones by 13% in the median and were mostly too high, most of all in the magnets Fe and FeSn, at 1.7 and 2.6 times the measured."}, "notes": ["BoltzTraP2 interpolated the bands from 165 irreducible k-points. The sums over the Fermi surface are at 300 K, without spin–orbit coupling. The plasma frequency is Drude's, unscreened. All electrons are taken to have one mean free path λ, which isn't calculated. Correlations that make electrons heavier are left out."], "values": {"plasma_frequency_eV": 3.21, "rms_fermi_velocity_1e5_m_per_s": 6.46, "resistivity_times_mean_free_path_1e-16_ohm_m2": 31.7, "lowest_plasma_frequency_eV": 3.05, "highest_plasma_frequency_eV": 3.32, "resistivity_times_mean_free_path_along_best_axis_1e-16_ohm_m2": 29.8, "resistivity_times_mean_free_path_along_worst_axis_1e-16_ohm_m2": 34.1}, "structure": {"cell": {"a": 7.943, "b": 13.771, "c": 7.85, "beta": 109.67}, "sites": [["Ba", "4i", 0.2598, 0, 0.7514], ["Ba", "8j", 0.2457, 0.3378, 0.7506], ["Se", "2a", 0, 0, 0], ["Se", "4g", 0, 0.3309, 0], ["S", "2d", 0, 0.5, 0.5], ["Cl", "4h", 0, 0.1662, 0.5]], "relaxed_in": "r²SCAN+rVV10", "starting_structure": "a calculated one from the Alexandria database"}, "ground_state": {"method": "r²SCAN+rVV10", "program": "dft", "energy_above_hull_meV_per_atom": 9, "magnetic_order": "none"}, "notes_on_the_results": {"notes": ["The plasma frequency is 3.32 eV along b, 3.26 at 9° from [10−1] and 3.05 at 10° from [101], with a root mean square of 3.21. On their own k-mesh, these sums have 0.32 states per eV and atom at the Fermi level.", "The resistivity times λ is 29.8 × 10⁻¹⁶ Ω m² along b, 31.5 at 8° from a and 34.1 at 8° from the normal to the ab plane, with a harmonic mean of 31.7."]}, "run_times": {"this_property": ["r²SCAN+rVV10 single point with band energies, 3 runs (12 atoms, 5×5×5 k-mesh): from 10 s (bands at 64 k-points) to 28 s (bands at 320 k-points) on 16 vCPUs (Intel Xeon), summing to 65 s.", "BoltzTraP2, band interpolation and Boltzmann transport, 2 runs (12 atoms): 3 s (6 bands, 64 irreducible k-points) and 3 s (5 bands, 165 irreducible k-points) on 4 vCPUs (Intel Xeon).", "Together these used 18 vCPU-minutes."]}}